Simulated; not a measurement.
{"formula": "Y2WO6", "space_group": "P2_12_12_1", "property": "lattice thermal conductivity", "of": {"temperature_K": 600}, "method": {"name": "the phonons' Boltzmann equation with three-phonon, four-phonon and isotope scattering, and wave-like tunnelling between branches, on forces from r²SCAN", "program": "The DFT code, phono3py 4.13 and FourPhonon 1.3, with our own scripts for the force constants", "known_error": "In our test of r²SCAN near 300 K on 7 crystals with such strongly damped phonons, it was typically a factor of 1.4 from the measured value, and mostly too low."}, "notes": ["The conductivity is a mean over directions, for the perfect lattice as it is at 0 K, whether or not that survives to this temperature.", "The force constants were fitted to the forces in 70 randomly displaced supercells, with Born charges found by perturbation theory with r²SCAN.", "The strongest bonds set the cubic forces' share, which says little of a loosely held atom.", "The carriers' medians are weighted by the heat that each mode carries, and that of the free path needn't be the product of the other two. These medians follow whichever modes still carry the heat, so more scattering can raise them.", "Branches are counted from the lowest at each wavevector.", "The phonons' mesh has 175 wavevectors, and a listed mode's share of the heat is that of all its equivalent wavevectors together. The modes nearest Γ also stand for the longer waves that the mesh misses, so their shares, and those of the lowest frequencies, depend on the mesh.", "Tunnelling between branches is in the conductivity, and is left out of the shares of the heat and of the medians.", "The grains' walls are taken to scatter every phonon. The values by axis within one grain have the bulk crystal's tunnelling.", "An element's sites are numbered in the order in which the structure lists them.", "Wavevectors q are in the reciprocal axes of the conventional cell.", "The values leave out spin–orbit coupling.", "The remaining notes are on the crystal's structure and ground state.", "A real form can lie above another if it is made at high pressure or temperature. DFT can also misrank two forms, as r²SCAN puts rutile above anatase, and hcp Co above bcc.", "In a wide-gap oxide of Ti, V, Nb, Ta, Mo or W, the gap in r²SCAN is typically 0 to 15% below the measured edge of absorption, by our tests."], "caution": "Some of these results are doubtful; see the notes after them.", "structure": {"cell": {"a": 5.22, "b": 9.049, "c": 9.905}, "sites": [["Y", "4a", 0.0196, 0.103, 0.4656], ["Y", "4a", 0.0369, 0.2195, 0.8719], ["W", "4a", 0.0392, 0.495, 0.3471], ["O", "4a", 0.0827, 0.8439, 0.0307], ["O", "4a", 0.1749, 0.9528, 0.2965], ["O", "4a", 0.1831, 0.6374, 0.8194], ["O", "4a", 0.1932, 0.6392, 0.2365], ["O", "4a", 0.2307, 0.1129, 0.0679], ["O", "4a", 0.2525, 0.4102, 0.9936]], "relaxed_in": "r²SCAN", "starting_structure": "a measured one from the Crystallography Open Database"}, "values": {"conductivity_W_per_m_K": 2.0, "conductivity_by_axis_W_per_m_K": {"a": 2.1, "b": 2.0, "c": 2.0}, "isotopically_pure_conductivity_W_per_m_K": 2.0, "conductivity_in_100_nm_grains_W_per_m_K": 1.7, "conductivity_by_axis_within_one_100_nm_grain_W_per_m_K": {"a": 1.8, "b": 1.6, "c": 1.6}, "frequency_below_which_heat_is_carried_in_100_nm_grains_cm-1": {"50%": 55, "90%": 157}, "percent_of_heat_by_the_lowest_three_branches_in_100_nm_grains": 70, "lattice_thermal_diffusivity_mm2_per_s": 0.68, "isochoric_heat_capacity_MJ_per_m3_K": 2.95, "heat_carriers": {"median_free_path_nm": 21, "median_speed_km_per_s": 2.8, "median_lifetime_ps": 6.6, "percent_of_heat_capacity_that_carries_half_the_heat": 0.37}, "frequency_below_which_heat_is_carried_cm-1": {"50%": 50, "90%": 119}, "percent_of_heat_by_frequency_cm-1": {"0 to 50": 50, "50 to 75": 29, "75 to 100": 8, "100 to 125": 4, "125 to 150": 2, "150 to 175": 1, "175 to 200": 1, "200 to 225": 1, "225 to 250": 0, "over 250": 5}, "percent_of_heat_by_branch": {"1": 26, "2": 27, "3": 22, "4": 3, "5": 2, "6": 2, "7 to 108": 17}, "modes_that_carry_the_most_heat": [{"branch": 3, "at": "q = (1/7, 0, 0)", "equivalent_wavevectors": 2, "frequency_cm-1": 55, "speed_km_per_s": 5.6, "lifetime_ps": 9.8, "percent_of_heat": 5.4}, {"branch": 3, "at": "q = (0, 0, 1/5)", "equivalent_wavevectors": 2, "frequency_cm-1": 39, "speed_km_per_s": 5.6, "lifetime_ps": 12, "percent_of_heat": 4.4}, {"branch": 3, "at": "q = (0, 1/5, 0)", "equivalent_wavevectors": 2, "frequency_cm-1": 44, "speed_km_per_s": 5.7, "lifetime_ps": 9.4, "percent_of_heat": 4.0}, {"branch": 3, "at": "q = (0, 1/5, 1/5)", "equivalent_wavevectors": 4, "frequency_cm-1": 57, "speed_km_per_s": 5.0, "lifetime_ps": 5.6, "percent_of_heat": 3.2}, {"branch": 1, "at": "q = (1/7, 1/5, 1/5)", "equivalent_wavevectors": 8, "frequency_cm-1": 39, "speed_km_per_s": 2.5, "lifetime_ps": 11, "percent_of_heat": 3.2}, {"branch": 2, "at": "q = (0, 1/5, 1/5)", "equivalent_wavevectors": 4, "frequency_cm-1": 33, "speed_km_per_s": 3.2, "lifetime_ps": 13, "percent_of_heat": 3.0}, {"branch": 2, "at": "q = (1/7, 1/5, 0)", "equivalent_wavevectors": 4, "frequency_cm-1": 37, "speed_km_per_s": 3.0, "lifetime_ps": 12, "percent_of_heat": 3.0}, {"branch": 2, "at": "q = (1/7, 1/5, 1/5)", "equivalent_wavevectors": 8, "frequency_cm-1": 43, "speed_km_per_s": 2.9, "lifetime_ps": 7.5, "percent_of_heat": 2.8}], "heat_capacity_weighted_anharmonic_linewidth_percent_of_frequency": 5.3, "cubic_forces_at_classical_thermal_displacements_percent_of_harmonic": 20, "four_phonon_percent_of_heat_carrying_phonons_scattering": 7, "tunnelling_percent_of_conductivity": 34}, "ground_state": {"method": "r²SCAN", "program": "dft", "energy_above_hull_meV_per_atom": 16, "magnetic_order": "none"}, "notes_on_the_results": {"notes": ["The conductivity would be 5% higher without four-phonon scattering, and unchanged in the relaxation-time approximation.", "Our own correction for the longest sound waves, which phono3py's mesh samples poorly, gives 13% of the conductivity.", "Tunnelling isn't calculated again for the mean values without four-phonon scattering, with one isotope of each element and in grains, but is held at 0.68 W/(m K).", "By the fitted force constants, the lowest optical mode at Γ is 73 cm⁻¹, moving the atoms mostly along c, with 50% of its kinetic energy on W, 31% on Y (25% on Y1) and 19% on O; and the lowest mode of the waves that double the cell, at q = (0, 0, 1/2), is 49 cm⁻¹, with 43% of its kinetic energy on W, 39% on Y (21% on Y1 and 18% on Y2) and 17% on O.", "At 600 K its phonons are strongly damped. Heat then also shifts their frequencies, which is left out, and can change the value by a third or more.", "A separate calculation of its harmonic spectrum, by frozen waves, found no imaginary mode at its own wavevectors.", "The remaining notes are on the crystal's structure and ground state.", "The crystal lies 16 meV per atom above another structure of this formula, one from the Materials Project in space group P2/c."]}, "run_times": {"this_property": ["Drawing of randomly displaced supercells: 5 s on 4 vCPUs (AMD EPYC).", "r²SCAN single point, 74 runs: from 14 s (108 atoms, 4 k-points) to 56 s (180 atoms, 4 k-points) on 16 vCPUs (AMD EPYC), summing to 37 min.", "r²SCAN DFPT permittivity and Born charges with their ground state (36 atoms, 24 k-points, further k-points of its own for the field's response): 25 s on 16 vCPUs (AMD EPYC).", "phono3py and FourPhonon, phonon Boltzmann transport with three-phonon scattering and randomly sampled four-phonon processes, after a fit of force constants to given forces (36 atoms, 175 three-phonon q-points): 11 min on 16 vCPUs (AMD EPYC).", "Together these used 13 vCPU-hours."]}}